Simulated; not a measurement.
{"formula": "MgAu2F8", "space_group": "P2_1/c", "property": "point defect", "of": {"defect": "V on Mg's site"}, "method": {"name": "r²SCAN supercell at one k-point, searched from several starting structures in PBEsol, corrected for its size, and set against HSE06's band edges", "program": "VASP 6.6.1, with our DFT code for the band edges and the permittivity, and pydefect 0.10.1 for the correction", "known_error": "Twenty-nine levels of Ti to Cu, nearly all in tetrahedral semiconductors, were 0.2 eV from measured ones on average, but both in gaps of over 3.5 eV were 0.8 too high; formation energies were 0.5 eV off for Schottky and Frenkel pairs, nearly all in halides, and a like calculation of neutral oxygen vacancies was 0.8 eV off."}, "notes": ["Charges from +3 to −3 were calculated, in a supercell of 88 atoms whose images lie 11.1 Å apart. There, at one mean-value k-point, away from Γ, VASP relaxed 39 defect structures with PBEsol, and then, with r²SCAN, the best at each charge that the defect held. A relaxation stops, often at its first step in the second functional, once it is predicted to gain under 4 meV more in the first or 8 meV in the second, and that gain is counted. One that runs out of steps may have up to 50 meV left. The size correction (after Kumagai and Oba) uses a static permittivity of 3.8 to 4.9 by axis.", "The band edges are HSE06's, by our DFT code, 4.2 eV apart. Aligned by the mean electrostatic potential, HSE06's valence-band top lies 1.04 eV below r²SCAN's, and its conduction-band bottom 0.67 eV above r²SCAN's, whose gap is 2.47 eV with the supercell's settings. These values leave out spin–orbit coupling, which narrows the ground state's gap by 0.14 eV. Unless it is said below, a deep level stays put while those edges move, so its depth changes by that edge's shift.", "Only the nearest neighbours are listed, so longer bonds may be left out.", "The remaining notes are on the crystal's structure and ground state.", "In our tests on compounds of Rh, Ir, Pd, Pt or Au with oxygen or a halogen, the gap in r²SCAN was typically 30 to 50% narrower than HSE06's, which may itself be too wide.", "With spin–orbit coupling a gap in r²SCAN is usually too narrow, so it needn't be nearer the real one than the gap without."], "caution": "Some of these results are doubtful; see the notes after them.", "values": {"stable_charges": null, "transition_levels": null}, "structure": {"cell": {"a": 5.494, "b": 5.543, "c": 10.694, "beta": 109.55}, "sites": [["Mg", "2a", 0, 0, 0], ["Au", "4e", 0.3715, 0.206, 0.3363], ["F", "4e", 0.0739, 0.0986, 0.19], ["F", "4e", 0.1671, 0.2109, 0.4553], ["F", "4e", 0.3251, 0.6866, 0.521], ["F", "4e", 0.4287, 0.6974, 0.2788]], "relaxed_in": "r²SCAN", "starting_structure": "a measured one from the Crystallography Open Database"}, "ground_state": {"method": "r²SCAN", "program": "our DFT code", "energy_above_hull_meV_per_atom": 0, "magnetic_order": "none"}, "notes_on_the_results": {"notes": ["The defect's levels aren't settled, since at a charge of −3 a run didn't finish or didn't settle.", "The study goes on without counting those runs of the defect, so none of the numbers below is settled. As the Fermi level rises through the gap, the defect's charge goes from +2 to +1, then 0, then −1, then −2. (+2/+1) lies 0.26 eV above the valence-band top and 3.92 eV below the conduction-band bottom. (+1/0) lies 2.60 eV above the valence-band top and 1.58 eV below the conduction-band bottom. (0/−1) lies 3.54 eV above the valence-band top and 0.64 eV below the conduction-band bottom. (−1/−2) lies 4.11 eV above the valence-band top and 0.08 eV below the conduction-band bottom.", "At a charge of +2, with one unpaired electron and 90% of the atoms' spin on one V, it has 6 F at 1.85 to 1.89 Å, where Mg had 6 F at 1.98 to 2.01 Å. At a charge of +1, with two unpaired electrons and 89% of the atoms' spin on one V, it has 6 F at 1.90 to 1.97 Å, where Mg had 6 F at 1.98 to 2.01 Å. At a charge of 0, with three unpaired electrons and 71% of the atoms' spin on one V, it has 6 F at 1.96 Å, where Mg had 6 F at 1.98 to 2.01 Å. At a charge of −1, with four unpaired electrons and 49% of the atoms' spin on one V, it has 6 F at 1.92 to 1.95 Å, where Mg had 6 F at 1.98 to 2.01 Å. At a charge of −2, with five unpaired electrons and 36% of the atoms' spin on one V, it has 6 F at 1.91 Å, where Mg had 6 F at 1.98 to 2.01 Å.", "Formation energy, not settled: 2.06 eV with the Fermi level in mid-gap (−0.29 eV at the valence-band top and 1.86 eV at the conduction-band bottom), under the conditions of growth that favour the defect most, with chemical potentials, counted from the elements at 0 K, of −9.78 eV for V and −8.64 eV for Mg, in equilibrium with elemental Au, solid Au₃F₈ from the Materials Project and solid MgV₂F₁₂ (structure by analogy). Where the energy is below zero, the defect would form until it had moved the Fermi level.", "At a charge of 0 the defect can capture a hole from the valence-band top, which frees 2.60 eV. Its luminescence isn't settled, since its levels aren't, so these numbers are only for information. The atoms then move, by 1.5 amu^½ Å in mass-weighted distance, and give 0.37 eV to phonons, so the emission peaks at 2.24 eV. Of that relaxation, 0.24 eV is the correction for the cell's size, mostly for the ions' polarisation beyond it. The motion and its forces are only those within the cell. By the forces that set off that motion, the phonons' mean energy is 64 meV, and so the Huang–Rhys factor is 5.7. That makes the band 0.36 eV wide at half its height in the cold, and 0.39 eV at 300 K. The two states' parabolas cross 3.4 eV up, which is the classical barrier to capture without light. Any error in HSE06's gap passes into these energies.", "At a charge of −1 and −3 at least one starting structure didn't settle, or rearranged the whole cell, and is left out. Where V has a partly filled d or f shell, its levels are less sure, since r²SCAN misplaces such a shell. At a charge of +3 a state with two unpaired electrons lay lowest in PBEsol, but had some of its charge in a band. So the one that was kept, with no unpaired electrons, may be an excited state, and that charge more stable than it seems. That near the valence-band top, and at so high a charge, (+2/+1) may not lie in the gap at all, given the error of the correction for the cell's size. That near the conduction-band bottom, and at so high a charge, (−1/−2) may not lie in the gap at all, given the error of the correction for the cell's size.", "The remaining notes are on the crystal's structure and ground state.", "Learned potentials relaxed some other structures of this formula and put them higher, and DFT didn't calculate them, so one may still be lower."]}, "run_times": {"this_property": ["Our DFT code, r²SCAN single point (22 atoms, 36 k-points): 12 s on 4 vCPUs (AMD EPYC).", "Our DFT code, HSE06 single point with band energies (22 atoms, 36 k-points, bands at 4 k-points): 2.1 min on 16 vCPUs (AMD EPYC).", "Our DFT code, r²SCAN single point with band energies (22 atoms, 72 k-points, bands at 4 k-points): 19 s on 4 vCPUs (AMD EPYC).", "Our DFT code, r²SCAN DFPT Γ-point phonons, permittivity and Born charges with their ground state (22 atoms, 48 k-points, further k-points of its own for the field's response): 86 s on 16 vCPUs (AMD EPYC).", "pydefect, finite-size charge corrections, 41 runs: 2 to 3 s each on 4 vCPUs (AMD EPYC), summing to 94 s.", "Its runs, timed or not, include those on the perfect crystal, and any on an element, but not those behind its hull of competing phases."]}}